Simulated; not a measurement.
{"formula": "MnNiPdGa", "space_group": "F-43m", "property": "magnetic ground state among collinear orders", "method": {"name": "r²SCAN", "program": "dft", "known_error": "On metals of V to Ni other than oxides and halides in our tests, it told rightly whether a magnet has a net moment or is an antiferromagnet in 82 of 96, made strong magnets' net moments 14% too large on average, and gave moments to 13 of 22 that have no magnetic order. Its competing phases and elements may have used any of our builds. Put on one zero, their energies agreed within 0.13 meV per atom in nine of ten, but about one magnetic run in fifty ended in another state."}, "notes": ["The moments are spins alone, and a site's is that within a sphere whose radius is about 0.4 of its atom's shortest bond.", "Moments that are too large can reverse the polarisation's sign, as they do in iron.", "In our tests r²SCAN made most magnetic metals' net moments too large, a few by over half. A weak moment can be several times too large, and even a large one may not be real."], "caution": "Some of these results are doubtful; see the notes after them.", "structure": {"cell": {"a": 5.985}, "sites": [["Mn", "4a", 0, 0, 0], ["Ni", "4c", 0.25, 0.25, 0.25], ["Pd", "4d", 0.75, 0.75, 0.75], ["Ga", "4b", 0.5, 0.5, 0.5]], "relaxed_in": "r²SCAN", "starting_structure": "a calculated one from the Open Quantum Materials Database"}, "values": {"magnetic_order": "ferromagnetic", "kind_of_order_is_decided_in_this_method": true, "net_moment_μB_per_formula_unit": 4.55, "magnetisation_T": 0.99, "site_moments_μB": {"Mn": 3.9, "Ni": 0.47, "Pd": 0.19, "Ga": -0.03}, "spin_polarisation_at_fermi_level_percent": -40, "list_of_orders": [{"order": "parallel spins", "energy_meV_per_magnetic_atom": 0}, {"order": "spins opposed in 1/4 of the Mn–Mn pairs at 4.23 Å and half at 5.99 Å", "energy_meV_per_magnetic_atom": 42}, {"order": "spins opposed in half of the Mn–Mn pairs at 4.23 Å and all at 5.99 Å", "energy_meV_per_magnetic_atom": 50}, {"order": "spins opposed in 2/3 of the Mn–Mn pairs at 4.23 Å and 1/3 at 5.99 Å", "energy_meV_per_magnetic_atom": 53}]}, "ground_state": {"method": "r²SCAN", "program": "dft", "energy_above_hull_meV_per_atom": 65}, "notes_on_the_results": {"notes": ["By their coarse meshes of k-points, the list's energies can be several meV off.", "The polarisation is averaged over about 0.1 eV, and is negative since it favours the minority spin.", "This is the lowest state found from six collinear starts. The list's distances and energies, per Mn, are from rougher runs with fewer k-points, on the structure relaxed from parallel spins. With the two compared states relaxed and with the full k-points, the best other state of short period (spins opposed in half of the pairs at 4.23 Å and all at 5.99 Å) lies 51 meV per Mn higher. An order that turns over less often, as with two layers up and two down, or unevenly, as with one spin in four, lies closer to parallel spins, at +42 meV per Mn in the rougher runs, but isn't counted as the best other state. The list leaves out further states, from +74 up."]}}